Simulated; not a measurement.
{"material": "amorphous SiO₂/largely crystalline HfO₂ with an oxide layer of 50% Dy and 50% Ti", "family": "dipole layers between amorphous silica and largely crystalline hafnia", "design": {"dopant": "Dy", "codopant": "Ti", "share": 50}, "added_cations_1e14_per_cm2": {"Dy": 3.63, "Ti": 3.63}, "method": "Learned potentials made this structure. NEP89 quenched the two films, and PET-MAD relaxed them, and then, with every mass set to 25 u, melted the middle of the stack at 5000 K, held it at 3200 K for 4.5 ps, cooled it to 1400 K in 9 ps and then to 100 K, and relaxed it. r²SCAN in our DFT code at 500 eV (PAW, Γ point, dipole correction) then relaxed it for up to 12 steps, towards 0.12 eV/Å. Atoms tagged 0 stayed where the potentials put them, and those tagged 2 moved as one body. The undoped stacks' and crystalline oxides' values were calculated beforehand in our DFT code, with the same PAW files. A threshold shift is the vacuum step of a blank, which is the same stack with a layer of HfO₂, less this stack's. The learned potential is poor for open 4f shells, so it melted Y in place of Dy, and only the DFT relaxation tells the two apart. There Dy is trivalent, with its 4f electrons held in the core, so their levels are left out of the gap.", "check_against_measurements": "This method missed its check: for six elements, differences between mean shifts were 0.32 V off, where 0.25 was allowed and predicting no change gives 0.44. That supports a large change's direction, and not its size. The other quantities are unchecked. Measured with Dy alone, in other stacks: about −0.25 V from a 1 nm cap, of which an unknown share reached the interface (Van Elshocht et al., Journal of Vacuum Science and Technology B 27, 209, 2009). Measured with Ti alone, in other stacks: about +0.25 V for 1 nm of its oxide (Maeng et al., Applied Physics Letters 96, 082905, 2010).", "limits": "There is no silicon channel, gate metal or fixed charge, and the layer was put at the interface by hand. The potentials have no explicit long-range electrostatics. PET-MAD's energies favour large dipoles more than r²SCAN's do, so it probably exaggerates differences between layers. The slab's free faces can set its gap. The melt's height is fixed by an assumed volume for each oxide, which the added thickness mostly repeats.", "note": "This is one small glass. Its step scatters from glass to glass by 0.6 to 1.2 V, depending on the layer, so only the mean of many is a prediction. A state's shares are as our DFT code divides it among the atoms, and another division would give other shares.", "caution": "Some of these results are doubtful; see the notes after them.", "zero_of_the_shifts": "The blank only adds HfO₂ to HfO₂, which should shift nothing, yet its vacuum step lies 0.26 ± 0.05 V from that of the stack with no layer, for an unknown cause. So the zero of these shifts is unsure by about that much, and those from the blank were mostly more negative than the measured ones. This layer's mean shift is negative from the blank and positive from the stack with no layer, so the calculation doesn't show which way it moves a threshold.", "threshold_shift_of_all_cells_V": {"mean": -0.219, "standard_error": 0.068, "cells": 127, "mean_from_the_stack_with_no_layer": 0.053}, "r2SCAN": {"vacuum_step_hafnia_less_silica_eV": -1.383, "slab_gap_eV": 3.426, "highest_filled_state_shares": {"O": 0.96, "Si": 0.03, "Hf": 0.0, "Ti": 0.0, "Dy": 0.01}, "lowest_empty_state_shares": {"O": 0.23, "Si": 0.01, "Hf": 0.01, "Ti": 0.72, "Dy": 0.02}, "threshold_shift_V": -0.006, "largest_force_left_eV_per_angstrom": 0.074, "dopants": {"Dy": {"effective_coordination_number": 5.5, "oxygen_bond_angstrom": 2.276, "share_of_its_oxygens_on_Si": 0.39, "share_of_its_oxygens_on_Hf": 0.5}, "Ti": {"effective_coordination_number": 4.38, "oxygen_bond_angstrom": 1.861, "share_of_its_oxygens_on_Si": 0.39, "share_of_its_oxygens_on_Hf": 0.44}}, "Si_O_Si_bridges": 42, "oxygens_on_one_Si": 12, "O_O_bonds": 0}, "structure_from_the_learned_potentials": {"cell_angstrom": [10.5, 10.5, 29.0], "elements": "O O O Si O O Si Si O O O O O O Si O O Si Si O O O Si O O Si Si Si Si O O O Si Si O O O O O O O O O Si O Si O O O O O O Si Si Si O Si O Si O Si O O Si O Si Si O O O O O O O Hf O O O Hf O O O Hf O O O O Hf Hf Hf O Hf Hf Hf O Hf Hf O Hf O Hf Hf O O O Hf Hf O O O O O Hf O O O Hf O O O Hf Hf O Hf O Hf Hf O O O O O O O O O Hf O O O O O O O O Ti Ti O O O O Dy Dy O O O Ti O Dy O O O O Dy Ti O", "tags": "0010101110110011100001100000111101010111100011001100110001111111000011002121222112111212221121211121112122122111121222122221211111122211222212121111111111111111111111", "positions_angstrom": [[1.993, 1.491, 8.826], [4.124, 2.274, 7.43], [2.931, 10.258, 12.782], [9.264, 4.665, 5.905], [0.177, 9.396, 12.357], [5.684, 2.677, 5.398], [5.524, 10.304, 9.32], [2.639, 3.416, 11.073], [8.83, 9.907, 10.615], [8.797, 4.752, 7.46], [5.923, 4.611, 12.115], [0.516, 5.648, 9.504], [2.145, 7.383, 7.89], [10.11, 0.345, 8.582], [6.186, 5.339, 10.677], [2.065, 7.613, 12.551], [3.502, 3.493, 9.699], [0.971, 0.713, 7.819], [4.201, 2.12, 5.824], [4.209, 0.537, 5.462], [8.827, 8.846, 5.915], [3.141, 2.134, 11.897], [8.461, 0.152, 9.214], [0.707, 1.694, 6.536], [6.186, 9.282, 5.894], [2.077, 8.446, 6.657], [9.853, 7.606, 6.225], [4.667, 9.713, 6.282], [3.969, 0.717, 11.911], [8.078, 8.672, 12.917], [7.024, 6.739, 10.986], [6.785, 4.438, 9.45], [0.854, 7.152, 8.854], [9.773, 5.719, 12.664], [7.365, 2.613, 7.529], [2.868, 4.771, 11.929], [4.688, 10.034, 7.871], [6.027, 8.777, 9.575], [0.601, 5.361, 13.554], [1.069, 8.227, 10.056], [5.288, 0.677, 12.837], [10.065, 7.369, 7.851], [2.804, 2.816, 5.251], [7.881, 3.848, 8.446], [4.374, 0.341, 10.359], [8.891, 1.188, 14.596], [1.689, 9.894, 7.262], [1.978, 3.761, 7.528], [9.213, 3.398, 9.375], [4.91, 6.208, 10.078], [3.549, 8.567, 5.982], [7.71, 10.076, 7.918], [5.634, 7.618, 10.613], [10.326, 4.287, 10.185], [2.926, 2.761, 8.397], [8.186, 3.61, 5.232], [1.425, 3.113, 6.142], [6.902, 0.768, 9.675], [9.038, 9.752, 12.208], [9.74, 2.93, 17.972], [7.681, 7.421, 13.93], [10.41, 1.253, 15.206], [6.671, 4.898, 15.147], [0.812, 8.065, 11.631], [9.304, 6.249, 5.488], [7.235, 2.443, 5.907], [7.643, 9.903, 6.308], [7.726, 0.898, 5.616], [9.488, 4.603, 11.55], [1.065, 3.348, 10.661], [0.268, 4.088, 5.572], [0.856, 7.983, 5.673], [8.318, 4.897, 23.715], [1.672, 8.68, 20.148], [1.774, 3.144, 23.339], [5.011, 10.366, 15.381], [8.316, 1.398, 23.711], [0.302, 10.145, 21.954], [9.689, 8.394, 22.241], [4.225, 1.479, 20.151], [1.843, 1.364, 18.989], [0.3, 3.146, 21.952], [4.787, 6.51, 19.162], [7.295, 1.062, 19.186], [0.23, 6.86, 18.414], [3.025, 10.152, 21.756], [9.399, 8.376, 20.204], [1.775, 10.145, 23.342], [1.775, 6.644, 23.335], [7.025, 6.645, 23.343], [4.569, 0.141, 18.042], [2.773, 3.095, 19.639], [4.441, 8.397, 22.238], [3.129, 10.048, 19.599], [3.069, 8.397, 23.708], [1.606, 7.748, 16.84], [8.644, 6.742, 19.234], [6.751, 6.374, 19.006], [7.022, 3.144, 23.34], [1.479, 5.823, 16.314], [8.541, 2.997, 19.621], [0.685, 1.522, 17.257], [0.626, 1.396, 23.768], [3.678, 5.988, 14.36], [3.069, 4.894, 23.706], [9.688, 1.395, 22.24], [0.229, 4.786, 17.686], [5.878, 8.399, 23.768], [5.551, 3.144, 21.95], [8.08, 7.847, 15.435], [6.769, 3.614, 18.98], [0.152, 8.763, 15.836], [6.79, 4.692, 17.135], [3.027, 6.647, 21.752], [4.418, 8.4, 20.048], [5.553, 6.647, 21.953], [4.436, 1.394, 22.24], [0.628, 4.898, 23.765], [6.145, 2.702, 16.722], [8.276, 10.145, 21.757], [7.024, 10.145, 23.34], [9.687, 4.896, 22.24], [8.319, 8.395, 23.713], [5.578, 1.901, 18.475], [0.628, 8.392, 23.766], [1.662, 6.807, 19.969], [8.758, 10.179, 19.446], [9.344, 4.904, 20.041], [1.441, 4.622, 19.359], [9.65, 1.373, 20.187], [8.156, 8.616, 18.057], [8.275, 6.645, 21.757], [0.303, 6.644, 21.946], [5.877, 4.895, 23.765], [8.118, 0.047, 15.507], [4.517, 3.604, 14.503], [4.44, 4.895, 22.236], [5.875, 1.394, 23.766], [3.022, 3.141, 21.753], [3.068, 1.397, 23.716], [4.157, 4.922, 20.148], [8.273, 3.149, 21.756], [4.992, 5.588, 17.298], [5.555, 10.146, 21.947], [2.844, 8.712, 15.37], [8.869, 9.149, 16.44], [3.6, 10.213, 16.499], [8.716, 5.428, 17.476], [4.779, 8.277, 11.758], [2.89, 6.839, 18.397], [6.088, 7.129, 13.867], [3.336, 4.407, 16.261], [1.326, 10.181, 14.29], [2.416, 9.361, 17.805], [9.067, 0.611, 13.057], [3.92, 3.136, 18.068], [5.459, 5.123, 13.876], [10.112, 7.029, 11.78], [4.57, 8.87, 13.719], [8.515, 6.08, 13.568], [1.445, 3.361, 16.85], [2.318, 0.88, 15.979], [7.964, 2.449, 14.5], [5.906, 1.852, 14.636], [2.308, 5.898, 13.182], [9.85, 0.028, 17.782]]}, "structure_after_r2SCAN": {"cell_angstrom": [10.5, 10.5, 29.0], "elements": "O O O Si O O Si Si O O O O O O Si O O Si Si O O O Si O O Si Si Si Si O O O Si Si O O O O O O O O O Si O Si O O O O O O Si Si Si O Si O Si O Si O O Si O Si Si O O O O O O O Hf O O O Hf O O O Hf O O O O Hf Hf Hf O Hf Hf Hf O Hf Hf O Hf O Hf Hf O O O Hf Hf O O O O O Hf O O O Hf O O O Hf Hf O Hf O Hf Hf O O O O O O O O O Hf O O O O O O O O Ti Ti O O O O Dy Dy O O O Ti O Dy O O O O Dy Ti O", "tags": "0010101110110011100001100000111101010111100011001100110001111111000011002121222112111212221121211121112122122111121222122221211111122211222212121111111111111111111111", "positions_angstrom": [[1.993, 1.491, 8.826], [4.124, 2.274, 7.43], [3.009, 10.372, 12.706], [9.264, 4.665, 5.905], [0.256, 9.506, 12.292], [5.684, 2.677, 5.398], [5.552, 10.381, 9.289], [2.655, 3.517, 11.054], [8.836, 9.985, 10.608], [8.797, 4.752, 7.46], [5.979, 4.72, 12.08], [0.525, 5.668, 9.52], [2.145, 7.383, 7.89], [10.11, 0.345, 8.582], [6.23, 5.424, 10.633], [2.114, 7.721, 12.488], [3.5, 3.536, 9.672], [0.971, 0.713, 7.819], [4.201, 2.12, 5.824], [4.209, 0.537, 5.462], [8.827, 8.846, 5.915], [3.199, 2.268, 11.903], [8.475, 0.185, 9.19], [0.707, 1.694, 6.536], [6.186, 9.282, 5.894], [2.077, 8.446, 6.657], [9.853, 7.606, 6.225], [4.667, 9.713, 6.282], [4.032, 0.852, 11.858], [8.168, 8.83, 12.919], [7.071, 6.82, 10.938], [6.792, 4.484, 9.424], [0.854, 7.152, 8.854], [9.832, 5.826, 12.661], [7.365, 2.613, 7.529], [2.911, 4.9, 11.858], [4.688, 10.034, 7.871], [6.068, 8.87, 9.588], [0.684, 5.473, 13.515], [1.08, 8.278, 10.007], [5.363, 0.812, 12.766], [10.065, 7.369, 7.851], [2.804, 2.816, 5.251], [7.881, 3.848, 8.446], [4.408, 0.468, 10.307], [8.986, 1.423, 14.491], [1.689, 9.894, 7.262], [1.978, 3.761, 7.528], [9.204, 3.426, 9.408], [4.954, 6.288, 10.037], [3.549, 8.567, 5.982], [7.71, 10.076, 7.918], [5.671, 7.692, 10.591], [10.319, 4.323, 10.213], [2.926, 2.761, 8.397], [8.186, 3.61, 5.232], [1.425, 3.113, 6.142], [6.932, 0.844, 9.629], [9.124, 9.884, 12.179], [9.855, 3.205, 17.86], [7.781, 7.593, 13.943], [10.493, 1.518, 15.12], [6.756, 5.078, 15.065], [0.85, 8.155, 11.584], [9.304, 6.249, 5.488], [7.235, 2.443, 5.907], [7.643, 9.903, 6.308], [7.726, 0.898, 5.616], [9.498, 4.694, 11.575], [1.072, 3.4, 10.696], [0.268, 4.088, 5.572], [0.856, 7.983, 5.673], [8.428, 5.199, 23.591], [1.786, 8.969, 20.039], [1.884, 3.446, 23.215], [5.107, 10.604, 15.295], [8.426, 1.7, 23.587], [0.413, 10.448, 21.83], [9.799, 8.697, 22.116], [4.34, 1.785, 20.032], [1.954, 1.66, 18.878], [0.411, 3.449, 21.828], [4.888, 6.81, 19.04], [7.406, 1.353, 19.083], [0.328, 7.149, 18.289], [3.136, 10.454, 21.632], [9.524, 8.663, 20.082], [1.885, 10.447, 23.217], [1.885, 6.946, 23.211], [7.136, 6.947, 23.219], [4.642, 0.432, 17.93], [2.886, 3.389, 19.521], [4.551, 8.699, 22.113], [3.225, 10.344, 19.476], [3.179, 8.699, 23.583], [1.703, 8.025, 16.734], [8.748, 7.028, 19.117], [6.856, 6.664, 18.851], [7.132, 3.446, 23.216], [1.607, 6.1, 16.207], [8.648, 3.28, 19.5], [0.793, 1.798, 17.144], [0.736, 1.698, 23.643], [3.775, 6.205, 14.284], [3.179, 5.196, 23.582], [9.799, 1.697, 22.116], [0.335, 5.064, 17.562], [5.988, 8.701, 23.644], [5.661, 3.446, 21.825], [8.184, 8.066, 15.43], [6.865, 3.893, 18.871], [0.244, 9.041, 15.728], [6.881, 4.972, 17.058], [3.138, 6.949, 21.627], [4.537, 8.713, 19.924], [5.664, 6.949, 21.829], [4.546, 1.696, 22.116], [0.738, 5.2, 23.641], [6.253, 2.947, 16.61], [8.387, 10.448, 21.632], [7.134, 10.447, 23.216], [9.797, 5.198, 22.116], [8.429, 8.697, 23.589], [5.691, 2.173, 18.359], [0.738, 8.695, 23.642], [1.75, 7.103, 19.862], [8.861, 10.469, 19.344], [9.46, 5.195, 19.916], [1.563, 4.915, 19.22], [9.761, 1.668, 20.067], [8.237, 8.926, 17.978], [8.386, 6.947, 21.633], [0.413, 6.947, 21.822], [5.987, 5.197, 23.64], [8.186, 0.31, 15.414], [4.577, 3.813, 14.435], [4.55, 5.197, 22.111], [5.985, 1.697, 23.642], [3.132, 3.443, 21.628], [3.178, 1.699, 23.591], [4.271, 5.221, 20.022], [8.383, 3.451, 21.632], [5.081, 5.877, 17.19], [5.665, 10.448, 21.823], [2.928, 8.966, 15.272], [8.966, 9.435, 16.364], [3.685, 10.478, 16.387], [8.814, 5.688, 17.372], [4.807, 8.315, 11.746], [2.993, 7.15, 18.289], [6.188, 7.324, 13.86], [3.447, 4.672, 16.176], [1.385, 10.42, 14.19], [2.471, 9.66, 17.694], [9.227, 0.757, 12.999], [4.035, 3.422, 17.96], [5.537, 5.322, 13.809], [10.151, 7.126, 11.758], [4.664, 9.046, 13.685], [8.617, 6.249, 13.6], [1.549, 3.628, 16.734], [2.414, 1.146, 15.843], [8.051, 2.669, 14.307], [5.994, 2.086, 14.524], [2.385, 6.03, 13.13], [9.945, 0.31, 17.672]]}, "notes_on_the_results": {"known_limit": "Where our DFT code holds a lanthanide's 4f shell in the core, it uses pslibrary's PAW files with an added f projector. That projector was set by agreement with VASP, so a repeat in VASP isn't wholly independent. "}, "run_times": ["melt and quench of 2 cells with the learned potential PET-MAD, 64 runs (166 atoms): 2,446 to 5,198 s each on 4 vCPUs (AMD EPYC, Intel Xeon).", "r²SCAN relaxation in our DFT code, 127 runs (166 atoms): 114 to 1,018 s each on 16 vCPUs (AMD EPYC, Intel Xeon).", "HSE06 single point in our DFT code, 4 runs (166 atoms): 541 to 1,932 s each on 16 vCPUs (AMD EPYC, Intel Xeon)."]}